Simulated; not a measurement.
{"formula": "Sr2InSnO6", "space_group": "P2_1/c", "property": "plasma frequency and Fermi velocity", "method": {"name": "r²SCAN", "program": "The DFT code and BoltzTraP2 26.3.1", "known_error": "In our tests on 28 metals, its plasma frequencies missed the measured ones by 13% in the median and were mostly too high, most of all in the magnets Fe and FeSn, at 1.7 and 2.6 times the measured."}, "notes": ["BoltzTraP2 interpolated the bands from 4370 irreducible k-points. The sums over the Fermi surface are at 300 K, without spin–orbit coupling. The plasma frequency is Drude's, unscreened. All electrons are taken to have one mean free path λ, which isn't calculated. Correlations that make electrons heavier are left out.", "These are the figures of the magnetic order that is given, and can change much with that order.", "The remaining notes are on the crystal's structure and ground state.", "r²SCAN can give a metal moments that are too large, or that the real one lacks, and can choose the wrong order."], "caution": "The crystal's structure or ground state is in some doubt; see the notes after the results.", "structure": {"cell": {"a": 5.821, "b": 5.791, "c": 10.021, "beta": 125.23}, "sites": [["Sr", "4e", 0.2417, 0.0327, 0.7489], ["In", "2a", 0, 0, 0], ["Sn", "2d", 0.5, 0, 0.5], ["O", "4e", 0.1808, 0.2102, 0.46], ["O", "4e", 0.2475, 0.7221, 0.457], ["O", "4e", 0.3334, 0.0199, 0.2556]], "relaxed_in": "r²SCAN", "starting_structure": "a calculated one from the Alexandria database"}, "values": {"plasma_frequency_eV": 1.19, "rms_fermi_velocity_1e5_m_per_s": 1.05, "resistivity_times_mean_free_path_1e-16_ohm_m2": 41.0, "lowest_plasma_frequency_eV": 1.11, "highest_plasma_frequency_eV": 1.31, "resistivity_times_mean_free_path_along_best_axis_1e-16_ohm_m2": 36.0, "resistivity_times_mean_free_path_along_worst_axis_1e-16_ohm_m2": 48.8, "spin_polarisation_of_current_percent": -100}, "ground_state": {"method": "r²SCAN", "program": "dft", "energy_above_hull_meV_per_atom": 104, "magnetic_order": "ferromagnetic"}, "notes_on_the_results": {"notes": ["The plasma frequency is 1.31 eV along b, 1.14 along a and 1.11 normal to the ab plane, with a root mean square of 1.19.", "The resistivity times λ is 36.0 × 10⁻¹⁶ Ω m² along b, 40.3 at 3° from a and 48.8 at 3° from the normal to the ab plane, with a harmonic mean of 41.0.", "The mean plasma frequency is 0.02 eV for the majority spin and 1.19 eV for the minority spin, which add in squares. In these sums the two spins have 0.00 and 0.68 states per eV and atom. With one relaxation time, the current's spin polarisation is 100%, in favour of the minority spin.", "The remaining notes are on the crystal's structure and ground state.", "The crystal's carriers and moments are those of holes in its anions' p bands. A functional without exact exchange spreads such holes too far, and so can a hybrid on the same symmetric structure. A real crystal would probably trap them, on single anions or in bonds between two, and not be a magnetic metal."]}, "run_times": {"this_property": ["r²SCAN single point with band energies, 18 runs (20 atoms, 350 k-points, spin-polarised): from 30 s (bands at 84 k-points) to 93 s (bands at 320 k-points) on 16 vCPUs (AMD EPYC), summing to 19 min.", "BoltzTraP2, band interpolation and Boltzmann transport, 4 runs (20 atoms, 18 bands): from 7 s (84 irreducible k-points) to 22 s (1,505 irreducible k-points) on 4 vCPUs (AMD EPYC), summing to 44 s.", "BoltzTraP2, band interpolation and Boltzmann transport (20 atoms, 18 bands, 4,370 irreducible k-points): 61 s on 32 vCPUs (AMD EPYC).", "Together these used 5.5 vCPU-hours."]}}